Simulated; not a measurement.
{"formula": "Na5U2Cl12", "space_group": "P-1", "property": "Bader charges", "method": {"name": "r²SCAN+U (U = 1 eV on uranium), with Bader's analysis of the density", "program": "our DFT code", "known_error": "In our tests on over 100 crystals, our DFT code's and VASP's mean charges of an element differed by 0.01 e in the median, and by about 0.3 e at most, in perchlorates, where our DFT code's match a calculation with all the electrons."}, "notes": ["Sites are numbered by element in the order of the structure's list, and are given only where an element's atoms differ by 0.05 e or more.", "A Bader charge is not an oxidation state: in a salt it's usually smaller, and in an alloy it also counts how the atoms share the space.", "Our own script averages the atoms' charges, and gives any maximum of the density on a bond between two like atoms of a non-metal or metalloid to those atoms.", "Electrons between the atoms, as in an electride, count as an atom's unless the density has a maximum there.", "The values leave out spin–orbit coupling.", "The remaining notes are on the crystal's structure and ground state.", "The ground state's moments on uranium are the spins alone, without the orbital moments that spin–orbit coupling brings. The real moments on uranium, and their order, may be quite different, or they may vanish.", "r²SCAN+U can choose the wrong magnetic order, or give one to a crystal that really has none."], "caution": "The crystal's structure or ground state is in some doubt; see the notes after the results.", "values": {"mean_charges_e": {"Na": 0.89, "U": 2.33, "Cl": -0.76}, "charges_of_unlike_sites_e": {"Cl1": -0.77, "Cl2": -0.73, "Cl3": -0.78, "Cl4": -0.76, "Cl5": -0.78, "Cl6": -0.75}, "mean_basin_volumes_Å3": {"Na": 9.5, "U": 19.6, "Cl": 32.1}}, "structure": {"cell": {"a": 6.885, "b": 7.83, "c": 9.918, "alpha": 68.18, "beta": 85.12, "gamma": 73.28}, "sites": [["Na", "1a", 0, 0, 0], ["Na", "2i", 0.013, 0.7289, 0.5228], ["Na", "2i", 0.4993, 0.5265, 0.2058], ["U", "2i", 0.4864, 0.0074, 0.2468], ["Cl", "2i", 0.2009, 0.819, 0.2586], ["Cl", "2i", 0.2055, 0.3325, 0.2332], ["Cl", "2i", 0.2892, 0.3638, 0.5891], ["Cl", "2i", 0.2948, 0.7442, 0.9114], ["Cl", "2i", 0.3, 0.9167, 0.5493], ["Cl", "2i", 0.3026, 0.183, 0.9457]], "relaxed_in": "r²SCAN+U (U = 1 eV on uranium)", "starting_structure": "a calculated one from the Alexandria database"}, "ground_state": {"method": "r²SCAN+U", "program": "our DFT code", "energy_above_hull_meV_per_atom": 13, "magnetic_order": "ferromagnetic", "kind_of_order_is_decided_in_this_method": false}, "notes_on_the_results": {"notes": ["The remaining notes are on the crystal's structure and ground state.", "The magnetic order is undecided, since the lowest states are too close to rank with confidence.", "The crystal comes out as a metal with its U, which suits insulators: a U favours moments, and an order of charges or orbitals that would open a gap can be missed."]}, "run_times": {"this_property": ["Our DFT code, r²SCAN+U single point with Bader charges (19 atoms, 240 k-points, spin-polarised): 5.8 min on 16 vCPUs (Intel Xeon)."]}}